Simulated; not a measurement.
{"formula": "Sr2AuN", "space_group": "Cmcm", "property": "band gap", "method": {"name": "HSE06, without phonons or spin–orbit coupling, but for the values that name the coupling", "program": "dft", "known_error": "In our tests HSE06 closed several narrow gaps, of up to 0.3 eV, and an optical one of 0.75 eV. A zero can also be false where the real crystal has a lower symmetry."}, "notes": ["The calculation keeps the crystal's symmetry, so it could miss a gap that needs orbitals or charges to order, or atoms to pair.", "The change that spin–orbit coupling makes to the gap is from HSE06 made self-consistent with it.", "A gap that the coupling opens usually lies between inverted bands."], "caution": "The crystal's structure or ground state is in some doubt; see the notes after the results.", "structure": {"cell": {"a": 3.751, "b": 19.074, "c": 5.254}, "sites": [["Sr", "4c", 0, 0.1003, 0.25], ["Sr", "4c", 0, 0.2855, 0.25], ["Au", "4c", 0, 0.4602, 0.25], ["N", "4c", 0, 0.6921, 0.25]], "relaxed_in": "r²SCAN", "starting_structure": "a measured one from the Crystallography Open Database"}, "values": {"band_gap_eV": 0.0, "band_gap_with_spin_orbit_eV": 0.07}, "ground_state": {"method": "r²SCAN", "program": "dft", "energy_above_hull_meV_per_atom": 3, "band_gap_eV": 0.0, "band_gap_with_spin_orbit_eV": 0.0, "magnetic_order": "none"}, "notes_on_the_results": {"notes": ["The valence and conduction bands overlap, by at least 0.04 eV.", "The remaining notes are on the crystal's structure and ground state.", "The ground state's bands, in r²SCAN, touch or overlap only slightly, and that functional can close a real gap."]}, "run_times": {"this_property": ["HSE06 single point with band energies (8 atoms, 100 k-points, bands at 7 k-points): 59 s on 16 vCPUs (AMD EPYC).", "HSE06+SOC single point with band energies, 6 runs (8 atoms, 100 k-points): from 24 min (bands at 3 k-points) to 3.3 h (bands at 21 k-points) on 16 vCPUs, summing to 13 h.", "Together these used 203 vCPU-hours."]}}